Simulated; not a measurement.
{"formula": "CsKTl2Cl8", "space_group": "I-4", "property": "refractive index and optical absorption", "method": {"name": "r²SCAN+rVV10 by independent particles, moved to HSE06's gap, without excitons, local fields, phonons or spin–orbit coupling", "program": "dft", "known_error": "In our tests on 54 crystals with direct gaps over 1.2 eV, it missed the refractive index measured below the gap by 3% on average, while Abbe numbers were about a quarter too high, and absorption near the edge was often only half the measured."}, "notes": ["The onsets share the error of HSE06's gap. In our tests on 150 semiconductors to which it gave 1 to 4 eV, HSE06 missed the measured gap by 0.3 eV on average, and was up to about 1 eV too narrow in ionic ones.", "The remaining notes are on the crystal's structure and ground state.", "The gap of a halide in r²SCAN+rVV10 is typically 25 to 35% too narrow, by our tests."], "structure": {"cell": {"a": 7.12, "c": 15.314}, "sites": [["Cs", "2a", 0, 0, 0], ["K", "2c", 0, 0.5, 0.25], ["Tl", "2b", 0, 0, 0.5], ["Tl", "2d", 0, 0.5, 0.75], ["Cl", "8g", 0.1553, 0.2374, 0.4084], ["Cl", "8g", 0.1797, 0.733, 0.8337]], "relaxed_in": "r²SCAN+rVV10", "starting_structure": "a calculated one from the Alexandria database"}, "values": {"refractive_index_at_long_wavelengths": 1.76, "electronic_permittivity": 3.08, "refractive_index_at_589_nm": 1.81, "refractive_index_at_589_nm_by_polarisation": {"across c": 1.81, "along c": 1.79}, "birefringence_at_long_wavelengths": 0.021, "birefringence_at_589_nm": 0.023, "abbe_number": 20, "onset_of_direct_absorption_at_1_per_μm_eV": 3.8, "onset_above_band_gap_eV": 0.01, "onset_of_direct_absorption_at_10_per_μm_eV": 4.13, "direct_absorption_at_589_nm_per_μm": 0, "efficiency_of_an_ideal_solar_cell_0.5_μm_thick_by_direct_absorption_percent": 0.3}, "ground_state": {"method": "r²SCAN+rVV10", "program": "dft", "energy_above_hull_meV_per_atom": 32, "magnetic_order": "none"}, "notes_on_the_results": {"notes": ["Every transition is moved up by 0.93 eV, which makes the least direct gap 3.79 eV, as in HSE06. That is also its band gap.", "The transition across r²SCAN+rVV10's least direct gap, at Γ, is allowed: its Kane energy 2|p|²/m is 1.74 eV, as a mean over polarisations (1.7 across c and 1.9 along c). That is summed over the 3 transitions within about 0.03 eV of the lowest.", "The polarisations' onsets lie close together: their spread, from where one reaches 1 per μm to where all do, is 0.02 eV.", "Up to 11 eV, the mean ε₂, smoothed by 0.1 eV, has peaks of 2.3 at 4.8 eV, 3.6 at 5.9 eV and 4.3 at 9.3 eV."]}, "run_times": {"this_property": ["HSE06 single point with band energies (12 atoms, 32 k-points, bands at 2 k-points): 15 s on 16 vCPUs (AMD EPYC).", "r²SCAN+rVV10 single point with independent-particle optics (12 atoms, 4×4×4 k-mesh, 118 bands, k·p interpolation between the k-points): 33 s on 4 vCPUs (AMD EPYC).", "r²SCAN+rVV10 single point with independent-particle optics (12 atoms, 4×4×4 k-mesh, 1 k-point for the optics, 28 empty bands): 35 s on 4 vCPUs (AMD EPYC).", "Together these used 8.5 vCPU-minutes."]}}